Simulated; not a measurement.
{"material": "amorphous SiO₂/largely crystalline HfO₂ with an oxide layer of 75% Tb and 25% Mg", "family": "dipole layers between amorphous silica and largely crystalline hafnia", "design": {"dopant": "Tb", "codopant": "Mg", "share": 25}, "added_cations_1e14_per_cm2": {"Mg": 1.81, "Tb": 5.44}, "method": "Learned potentials made this structure. NEP89 quenched the two films, and PET-MAD relaxed them, and then, with every mass set to 25 u, melted the middle of the stack at 5000 K, held it at 3200 K for 4.5 ps, cooled it to 1400 K in 9 ps and then to 100 K, and relaxed it. r²SCAN in our DFT code at 500 eV (PAW, Γ point, dipole correction) then relaxed it for up to 12 steps, towards 0.12 eV/Å. Atoms tagged 0 stayed where the potentials put them, and those tagged 2 moved as one body. The undoped stacks' and crystalline oxides' values were calculated beforehand in our DFT code, with the same PAW files. A threshold shift is the vacuum step of a blank, which is the same stack with a layer of HfO₂, less this stack's. The learned potential is poor for open 4f shells, so it melted Y in place of Tb, and only the DFT relaxation tells the two apart. There Tb is trivalent, with its 4f electrons held in the core, so their levels are left out of the gap.", "check_against_measurements": "This method missed its check: for six elements, differences between mean shifts were 0.32 V off, where 0.25 was allowed and predicting no change gives 0.44. That supports a large change's direction, and not its size. The other quantities are unchecked. No measured shift was compared for Tb.", "limits": "There is no silicon channel, gate metal or fixed charge, and the layer was put at the interface by hand. The potentials have no explicit long-range electrostatics. PET-MAD's energies favour large dipoles more than r²SCAN's do, so it probably exaggerates differences between layers. The slab's free faces can set its gap. The melt's height is fixed by an assumed volume for each oxide, which the added thickness mostly repeats.", "note": "This is one small glass. Its step scatters from glass to glass by 0.6 to 1.2 V, depending on the layer, so only the mean of many is a prediction. A state's shares are as our DFT code divides it among the atoms, and another division would give other shares.", "caution": "Some of these results are doubtful; see the notes after them.", "zero_of_the_shifts": "The blank only adds HfO₂ to HfO₂, which should shift nothing, yet its vacuum step lies 0.26 ± 0.05 V from that of the stack with no layer, for an unknown cause. So the zero of these shifts is unsure by about that much, and those from the blank were mostly more negative than the measured ones.", "threshold_shift_of_all_cells_V": {"mean": -0.389, "standard_error": 0.071, "cells": 128, "mean_from_the_stack_with_no_layer": -0.124}, "r2SCAN": {"vacuum_step_hafnia_less_silica_eV": -1.435, "slab_gap_eV": 3.619, "highest_filled_state_shares": {"O": 0.94, "Si": 0.04, "Hf": 0.0, "Tb": 0.0, "Mg": 0.01}, "lowest_empty_state_shares": {"O": 0.41, "Si": 0.0, "Hf": 0.55, "Tb": 0.03, "Mg": 0.0}, "threshold_shift_V": -0.356, "largest_force_left_eV_per_angstrom": 0.416, "dopants": {"Mg": {"effective_coordination_number": 4.08, "oxygen_bond_angstrom": 2.034, "share_of_its_oxygens_on_Si": 0.62, "share_of_its_oxygens_on_Hf": 0.38}, "Tb": {"effective_coordination_number": 5.88, "oxygen_bond_angstrom": 2.304, "share_of_its_oxygens_on_Si": 0.42, "share_of_its_oxygens_on_Hf": 0.77}}, "Si_O_Si_bridges": 40, "oxygens_on_one_Si": 16, "O_O_bonds": 0}, "structure_from_the_learned_potentials": {"cell_angstrom": [10.5, 10.5, 29.0], "elements": "O O Si O Si O Si O O O O Si O Si O O Si O O O O O O Si O O O O Si O O O Si Si Si O O Si O O Si O Si O O Si Si O O Si O Si Si O Si Si O O O O O O O O O O O Si O O Si Si Hf O O Hf O Hf Hf O O O O O O Hf O Hf O O O O O Hf Hf O Hf Hf O O Hf Hf O O Hf Hf Hf O O Hf O Hf O O O O O O Hf Hf O O O Hf O Hf O O O O O O O O O O O O Hf O O O Hf Hf Tb Mg Tb Mg O O Tb O O O Tb O Tb O O Tb O O O", "tags": "1110001100010010101011111100111101111010010011000101000010111001101101012222221122122222112122221221112112112121112222121212112111211111211211211111111111111111111", "positions_angstrom": [[7.014, 2.634, 10.494], [3.324, 5.868, 10.245], [8.514, 5.978, 10.311], [10.055, 2.446, 9.089], [4.059, 4.326, 6.139], [10.076, 6.903, 7.931], [3.406, 6.486, 11.742], [8.985, 2.36, 13.064], [9.13, 8.247, 6.052], [6.52, 6.773, 7.894], [8.006, 0.011, 5.984], [4.614, 8.979, 10.738], [5.602, 4.932, 6.073], [1.937, 6.441, 5.831], [0.926, 7.751, 9.852], [5.473, 0.71, 6.722], [5.608, 6.568, 13.819], [7.048, 4.171, 8.126], [6.635, 7.576, 13.055], [9.766, 10.467, 7.837], [9.046, 0.318, 10.287], [5.659, 7.991, 10.061], [3.748, 9.77, 9.625], [3.195, 0.801, 9.555], [4.818, 3.954, 9.674], [8.857, 6.362, 11.843], [3.003, 5.303, 5.293], [2.064, 6.485, 7.456], [10.477, 2.917, 12.936], [5.543, 1.695, 13.05], [1.805, 3.943, 9.434], [4.642, 5.908, 12.679], [3.913, 1.186, 6.566], [8.253, 7.521, 12.816], [6.463, 3.906, 9.667], [3.207, 0.439, 12.612], [0.887, 9.688, 12.093], [9.46, 9.825, 6.347], [7.069, 5.256, 10.385], [7.665, 1.368, 8.179], [1.809, 9.397, 6.089], [8.213, 7.528, 9.689], [6.841, 5.403, 7.071], [6.835, 9.361, 8.098], [8.856, 8.95, 12.355], [0.216, 3.74, 9.878], [6.793, 7.977, 8.953], [0.389, 10.054, 5.563], [3.007, 0.001, 5.856], [3.214, 10.446, 15.755], [3.948, 2.685, 5.847], [3.351, 4.563, 9.235], [1.074, 7.456, 8.292], [0.328, 6.162, 5.526], [9.141, 1.09, 8.853], [9.542, 6.713, 6.404], [0.417, 3.95, 14.148], [3.537, 4.511, 7.62], [4.223, 1.633, 10.546], [3.379, 9.878, 17.302], [0.249, 3.577, 11.484], [3.166, 1.264, 8.011], [1.465, 8.93, 7.651], [1.03, 1.664, 12.976], [3.67, 8.094, 11.68], [2.218, 7.992, 5.327], [9.849, 7.238, 17.934], [4.589, 0.95, 11.969], [8.254, 5.712, 6.291], [1.793, 0.92, 10.387], [6.946, 0.243, 7.228], [1.683, 0.557, 12.001], [9.73, 8.656, 23.27], [2.727, 2.158, 21.701], [7.976, 4.562, 23.696], [7.979, 0.748, 22.181], [9.725, 2.161, 21.698], [4.478, 0.748, 22.184], [8.182, 10.289, 16.702], [9.667, 3.386, 19.309], [2.727, 7.406, 21.684], [0.979, 9.8, 23.702], [4.931, 8.444, 19.022], [7.982, 9.805, 23.702], [9.729, 4.879, 21.882], [6.229, 8.657, 23.274], [6.227, 10.133, 21.892], [0.98, 5.994, 22.164], [4.725, 9.94, 15.247], [6.496, 5.525, 14.714], [4.475, 9.804, 23.707], [0.819, 0.852, 20.112], [9.734, 7.407, 21.682], [2.729, 3.412, 23.282], [6.228, 3.415, 23.277], [7.976, 2.119, 23.653], [2.729, 4.492, 19.319], [9.727, 3.413, 23.28], [9.73, 10.133, 21.886], [2.066, 6.233, 12.625], [9.561, 1.438, 19.272], [5.598, 1.413, 15.074], [4.48, 2.117, 23.658], [4.648, 7.108, 15.075], [1.625, 5.538, 14.395], [0.979, 0.747, 22.18], [6.154, 10.222, 19.498], [3.966, 4.356, 17.773], [0.978, 7.358, 23.64], [9.369, 8.192, 19.632], [0.979, 4.556, 23.698], [9.958, 5.139, 18.605], [8.756, 4.807, 17.005], [1.299, 6.018, 19.923], [6.229, 4.88, 21.876], [7.981, 7.364, 23.635], [6.224, 2.159, 21.697], [2.73, 4.877, 21.884], [3.01, 7.626, 19.448], [7.979, 5.997, 22.162], [9.016, 7.163, 14.196], [4.48, 4.561, 23.698], [9.541, 9.845, 18.44], [2.728, 8.655, 23.272], [2.686, 2.557, 18.942], [4.964, 8.356, 16.78], [0.974, 2.114, 23.654], [3.126, 7.275, 17.535], [5.494, 10.122, 11.572], [0.987, 7.118, 15.311], [6.23, 7.41, 21.683], [1.929, 9.756, 15.114], [1.262, 4.572, 17.827], [8.781, 1.642, 17.382], [6.252, 0.173, 17.628], [4.373, 0.48, 20.006], [4.482, 7.363, 23.635], [1.358, 0.915, 17.41], [4.921, 4.996, 16.169], [2.728, 10.131, 21.888], [8.413, 6.148, 19.88], [9.696, 9.39, 15.764], [4.479, 5.996, 22.163], [2.468, 0.556, 19.068], [2.122, 2.876, 16.747], [7.946, 3.106, 16.458], [0.187, 8.759, 13.954], [10.111, 9.021, 10.64], [3.508, 1.552, 15.6], [6.998, 8.549, 16.439], [7.736, 1.173, 11.848], [4.218, 5.908, 20.009], [3.126, 4.588, 15.257], [7.472, 8.584, 19.568], [0.956, 8.843, 17.053], [7.841, 0.786, 20.069], [6.298, 6.664, 19.444], [7.442, 0.855, 15.135], [9.674, 5.01, 9.689], [8.16, 6.725, 16.099], [5.945, 6.37, 17.312], [5.971, 3.187, 15.988], [1.609, 8.998, 19.247]]}, "structure_after_r2SCAN": {"cell_angstrom": [10.5, 10.5, 29.0], "elements": "O O Si O Si O Si O O O O Si O Si O O Si O O O O O O Si O O O O Si O O O Si Si Si O O Si O O Si O Si O O Si Si O O Si O Si Si O Si Si O O O O O O O O O O O Si O O Si Si Hf O O Hf O Hf Hf O O O O O O Hf O Hf O O O O O Hf Hf O Hf Hf O O Hf Hf O O Hf Hf Hf O O Hf O Hf O O O O O O Hf Hf O O O Hf O Hf O O O O O O O O O O O O Hf O O O Hf Hf Tb Mg Tb Mg O O Tb O O O Tb O Tb O O Tb O O O", "tags": "1110001100010010101011111100111101111010010011000101000010111001101101012222221122122222112122221221112112112121112222121212112111211111211211211111111111111111111", "positions_angstrom": [[7.071, 2.646, 10.563], [3.195, 5.87, 10.118], [8.63, 5.98, 10.207], [10.055, 2.446, 9.089], [4.059, 4.326, 6.139], [10.076, 6.903, 7.931], [3.416, 6.377, 11.628], [9.104, 2.555, 13.397], [9.13, 8.247, 6.052], [6.52, 6.773, 7.894], [8.006, 0.011, 5.984], [4.574, 8.915, 10.71], [5.602, 4.932, 6.073], [1.937, 6.441, 5.831], [0.897, 7.74, 9.85], [5.473, 0.71, 6.722], [5.749, 6.201, 13.366], [7.048, 4.171, 8.126], [6.663, 7.397, 12.752], [9.766, 10.467, 7.837], [9.047, 0.367, 10.296], [5.608, 7.939, 10.001], [3.675, 9.73, 9.636], [3.218, 0.795, 9.546], [4.862, 3.988, 9.696], [9.083, 6.432, 11.684], [3.003, 5.303, 5.293], [2.064, 6.485, 7.456], [10.615, 2.912, 12.961], [5.611, 1.561, 13.011], [1.861, 3.829, 9.459], [4.748, 5.635, 12.226], [3.913, 1.186, 6.566], [8.275, 7.541, 12.597], [6.521, 3.897, 9.702], [3.222, 0.414, 12.512], [0.902, 9.653, 11.871], [9.46, 9.825, 6.347], [7.194, 5.254, 10.373], [7.665, 1.368, 8.179], [1.809, 9.397, 6.089], [8.232, 7.541, 9.63], [6.841, 5.403, 7.071], [6.835, 9.361, 8.098], [8.8, 8.981, 12.142], [0.264, 3.693, 9.863], [6.793, 7.977, 8.953], [0.389, 10.054, 5.563], [3.007, 0.001, 5.856], [3.425, 9.938, 15.22], [3.948, 2.685, 5.847], [3.376, 4.512, 9.222], [1.074, 7.456, 8.292], [0.328, 6.162, 5.526], [9.141, 1.09, 8.853], [9.542, 6.713, 6.404], [0.876, 3.782, 14.145], [3.537, 4.511, 7.62], [4.303, 1.589, 10.488], [3.476, 9.392, 16.8], [0.227, 3.518, 11.488], [3.166, 1.264, 8.011], [1.465, 8.93, 7.651], [0.993, 1.534, 12.962], [3.656, 7.989, 11.658], [2.218, 7.992, 5.327], [9.994, 6.864, 17.349], [4.65, 0.896, 11.918], [8.254, 5.712, 6.291], [1.817, 1.01, 10.353], [6.946, 0.243, 7.228], [1.7, 0.506, 11.912], [9.908, 8.199, 22.596], [2.904, 1.702, 21.027], [8.153, 4.106, 23.023], [8.157, 0.291, 21.508], [9.902, 1.704, 21.024], [4.655, 0.291, 21.511], [8.514, 9.908, 15.929], [10.352, 2.918, 18.472], [2.905, 6.949, 21.011], [1.156, 9.343, 23.028], [5.166, 8.078, 18.382], [8.159, 9.348, 23.029], [9.906, 4.422, 21.208], [6.407, 8.2, 22.6], [6.405, 9.676, 21.219], [1.158, 5.537, 21.491], [4.918, 9.424, 14.773], [6.72, 5.168, 14.156], [4.653, 9.347, 23.034], [1.015, 0.431, 19.466], [9.911, 6.95, 21.008], [2.907, 2.955, 22.609], [6.406, 2.958, 22.604], [8.154, 1.662, 22.98], [3.028, 4.155, 18.433], [9.904, 2.956, 22.606], [9.908, 9.676, 21.212], [2.199, 6.129, 12.708], [9.827, 1.018, 18.495], [5.838, 0.942, 15.086], [4.658, 1.66, 22.984], [4.688, 6.593, 14.603], [2.145, 5.312, 14.556], [1.156, 0.29, 21.506], [6.394, 9.888, 18.766], [4.709, 3.981, 17.472], [1.156, 6.901, 22.967], [9.534, 7.789, 19.038], [1.156, 4.1, 23.024], [10.318, 4.76, 17.92], [9.183, 4.364, 16.306], [1.482, 5.536, 19.201], [6.406, 4.423, 21.203], [8.159, 6.907, 22.962], [6.401, 1.702, 21.024], [2.908, 4.42, 21.21], [3.243, 7.306, 18.862], [8.157, 5.54, 21.489], [9.044, 7.144, 13.954], [4.658, 4.104, 23.025], [9.673, 9.443, 17.762], [2.906, 8.198, 22.599], [2.837, 2.211, 18.054], [5.149, 7.851, 16.226], [1.152, 1.657, 22.981], [3.378, 6.698, 17.008], [5.474, 10.02, 11.527], [1.088, 6.783, 15.16], [6.408, 6.953, 21.01], [2.177, 9.248, 14.55], [1.675, 4.357, 16.843], [9.093, 1.279, 16.581], [6.397, 0.118, 16.915], [4.597, 0.075, 19.333], [4.66, 6.906, 22.962], [1.358, 0.427, 16.895], [5.337, 4.42, 15.684], [2.906, 9.674, 21.215], [8.627, 5.69, 19.201], [10.078, 9.283, 15.016], [4.657, 5.539, 21.489], [2.676, 0.247, 18.451], [1.9, 2.289, 15.895], [8.501, 2.74, 15.385], [0.562, 8.101, 13.38], [10.03, 9.073, 10.471], [3.69, 1.058, 15.292], [7.194, 8.297, 16.049], [7.812, 1.123, 12.036], [4.385, 5.595, 19.421], [3.585, 3.922, 14.909], [7.648, 8.2, 19.002], [1.067, 8.572, 16.542], [8.061, 0.427, 19.352], [6.482, 6.202, 18.831], [7.579, 0.35, 14.346], [9.785, 4.988, 9.62], [8.311, 6.299, 15.702], [6.246, 6.032, 16.674], [6.487, 2.778, 15.537], [1.731, 8.557, 18.722]]}, "notes_on_the_results": {"known_limit": "Where our DFT code holds a lanthanide's 4f shell in the core, it uses pslibrary's PAW files with an added f projector. That projector was set by agreement with VASP, so a repeat in VASP isn't wholly independent. "}, "run_times": ["melt and quench of 2 cells with the learned potential PET-MAD, 64 runs (163 atoms): 2,876 to 5,284 s each on 4 vCPUs (AMD EPYC, Intel Xeon).", "r²SCAN relaxation in our DFT code, 128 runs (163 atoms): 132 to 1,214 s each on 16 vCPUs (AMD EPYC, Intel Xeon).", "HSE06 single point in our DFT code, 4 runs (163 atoms): 536 to 1,090 s each on 16 vCPUs (AMD EPYC, Intel Xeon)."]}